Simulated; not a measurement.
{"formula": "ThTc4Ge2", "space_group": "Cmmm", "property": "Bader charges", "method": {"name": "r²SCAN, with Bader's analysis of the density", "program": "our DFT code", "known_error": "In our tests on over 100 crystals, our DFT code's and VASP's mean charges of an element differed by 0.01 e in the median, and by about 0.3 e at most, in perchlorates, where our DFT code's match a calculation with all the electrons."}, "notes": ["A Bader charge is not an oxidation state: in a salt it's usually smaller, and in an alloy it also counts how the atoms share the space.", "Our own script averages the atoms' charges, and gives any maximum of the density on a bond between two like atoms of a non-metal or metalloid to those atoms.", "Electrons between the atoms, as in an electride, count as an atom's unless the density has a maximum there.", "The values leave out spin–orbit coupling."], "structure": {"cell": {"a": 4.182, "b": 14.1, "c": 4.131}, "sites": [["Th", "2a", 0, 0, 0], ["Tc", "4i", 0, 0.3013, 0], ["Tc", "4j", 0, 0.1942, 0.5], ["Ge", "4j", 0, 0.41, 0.5]], "relaxed_in": "r²SCAN", "starting_structure": "a calculated one from the Open Quantum Materials Database"}, "values": {"mean_charges_e": {"Th": 1.81, "Tc": -0.09, "Ge": -0.73}, "mean_basin_volumes_Å3": {"Th": 22.2, "Tc": 15.9, "Ge": 18.1}}, "ground_state": {"method": "r²SCAN", "program": "our DFT code", "energy_above_hull_meV_per_atom": 0, "magnetic_order": "none"}, "run_times": {"this_property": ["Our DFT code, r²SCAN single point with Bader charges (7 atoms, 720 k-points): 50 s on 4 vCPUs (Intel Xeon)."]}}